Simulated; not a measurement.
{"formula": "Tl2CaPbI6", "space_group": "R3", "property": "orbital make-up of the electronic states", "method": {"name": "r²SCAN+rVV10, with Löwdin's projections of the states", "program": "our DFT code", "known_error": "In our tests on 61 crystals, our DFT code and VASP agreed within 0.05 eV on a centre and 1 point on a share nine times in ten, but another choice of orbitals often changes a share by 10 to 60% of itself, and typically moves a centre by 0.1 eV, or by 0.3 for an early metal's d and 0.7 for a metal's p."}, "notes": ["Our DFT code projects the states on free atoms' orbitals, made orthogonal by Löwdin's method, and our own script averages over energy, so counts and shares are approximate.", "A shell's centre is the mean energy of the middle 80% of its filled states, over all its element's atoms, and its marks are the means around their 10% and 90% points. Its count includes its share of the bonds, so a formally empty shell has one too.", "Energies are from the valence-band top, and states are counted down to −17 eV. A shell may have gaps between its marks, so its centre is a mean and needn't be a level. Weight in a distant band can pull a mark far out, and the centre too.", "The shares of the highest filled and the lowest empty state are means over any states that are degenerate with them. Those within 0.3 eV can differ, since a flatter band nearby can outweigh that state.", "The rest of the states lies in shells that aren't named, such as most elements' outer s, or in no orbital, as between the atoms. Most metals' empty p shells aren't projected on, so their neighbours' counts and shares take in part of that weight.", "The empty d shell of Ca is projected on for the shares, and not for the counts.", "The d shell of Ca is wide enough to take in part of the neighbours' states, so its weight in the filled states can be too high.", "These states are calculated without spin–orbit coupling, which would split I 5p, Pb 6p and Tl 6p.", "The remaining notes are on the crystal's structure and ground state.", "Without spin–orbit coupling, the gap in r²SCAN+rVV10 of a halide of Tl or Pb is typically about 10% too narrow.", "With spin–orbit coupling a gap in r²SCAN+rVV10 is usually too narrow, so it needn't be nearer the real one than the gap without."], "structure": {"cell": {"a": 8.464, "c": 21.197}, "sites": [["Tl", "3a", 0, 0, 0], ["Tl", "3a", 0, 0, 0.4968], ["Ca", "3a", 0, 0, 0.7047], ["Pb", "3a", 0, 0, 0.2057], ["I", "9b", 0.0597, 0.3379, 0.7808], ["I", "9b", 0.0639, 0.7126, 0.2823]], "relaxed_in": "r²SCAN+rVV10", "starting_structure": "a calculated one from the Alexandria database"}, "values": {"filled_shells": {"Tl 6s": {"electrons_per_atom": 2.0, "centre_eV": -3.82, "lower_mark_eV": -4.7, "upper_mark_eV": -0.3}, "Tl 6p": {"electrons_per_atom": 0.9, "centre_eV": null, "lower_mark_eV": null, "upper_mark_eV": -1.0}, "Pb 6s": {"electrons_per_atom": 2.0, "centre_eV": -6.91, "lower_mark_eV": -8.7, "upper_mark_eV": -1.3}, "Pb 6p": {"electrons_per_atom": 1.5, "centre_eV": null, "lower_mark_eV": null, "upper_mark_eV": -1.6}, "I 5p": {"electrons_per_atom": 5.4, "centre_eV": -1.38, "lower_mark_eV": -2.9, "upper_mark_eV": -0.4}}, "shares_within_0.3_eV_of_the_valence_band_top_percent": {"I 5p": 80, "Tl 6s": 15, "Pb 6s": 2, "Ca 3d": 1, "Tl 6p": 1, "the rest": 1}, "shares_within_0.3_eV_of_the_conduction_band_bottom_percent": {"Pb 6p": 50, "Tl 6p": 15, "I 5p": 11, "Ca 3d": 9, "the rest": 15}, "shares_of_the_highest_filled_state_percent": {"I 5p": 87, "Tl 6s": 7, "Pb 6s": 5, "Ca 3d": 1}, "shares_of_the_lowest_empty_state_percent": {"Pb 6p": 48, "Tl 6p": 25, "I 5p": 8, "Ca 3d": 2, "Tl 6s": 1, "the rest": 17}}, "ground_state": {"method": "r²SCAN+rVV10", "program": "our DFT code", "energy_above_hull_meV_per_atom": 54, "magnetic_order": "none"}, "notes_on_the_results": {"notes": ["Part of Tl 6p lies far down, among the s bands, which pull its lower mark down to −11.7 eV, and can pull its centre too, which comes out at −3.15 eV, so neither is given as a value.", "Part of Pb 6p lies far down, among the s bands, which pull its lower mark down to −11.6 eV, and can pull its centre too, which comes out at −3.45 eV, so neither is given as a value."]}, "run_times": {"this_property": ["Our DFT code, r²SCAN+rVV10 single point with density of states, 2 runs (10 atoms, 4×4×4 k-mesh, 8×8×8 k-mesh for the density of states): 26 to 27 s each on 16 vCPUs (AMD EPYC).", "Of these, the runs added for the analysis of the shells (methods run: r²SCAN+rVV10) used 6.9 vCPU-minutes.", "Of these, the runs added for the analysis of the band edges (methods run: r²SCAN+rVV10) used 7.2 vCPU-minutes.", "A calculation may also rest on runs that weren't added for it."]}}